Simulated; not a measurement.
{"step": "Al(N(CH3)2)2* + Ta(CH3)3Cl2* → Al(N(CH3)2)2Cl* + Ta(CH3)3Cl*", "face": "Al₃Ta(110)", "about": "Part of a network of reactions for the thermal atomic layer deposition of Al3Ta on itself. The slab was cut from the crystal at rev-vdW-DF2's lattice (a = 3.846, c = 8.550 Å), and is 8.1 Å thick, with its lowest 57% of atoms held and Al outermost. In rev-vdW-DF2 it had the lowest surface energy of 23 endings of 9 low-index faces that aren't polar, each in its smallest cell, at chemical potentials midway between those of the film's equilibria with its two neighbouring solids. In rev-vdW-DF2's tests of this slab with Cl, CO and an adatom, a finer k-mesh than the energies' moved an energy of adsorption by up to 0.01 eV (0.7%), a wider cell (where the site was the same) by 0.01 eV (0.6%), and more held layers by 0.04 eV (2.3%), where the percentages are of those energies' mean size.", "method": "Plane-wave PAW DFT in our DFT code. rev-vdW-DF2 made the structures and vibrations, from starts that learned potentials proposed, and r²SCAN+rVV10, optB88-vdW and RPBE are single points on those structures. optB88-vdW is close kin to rev-vdW-DF2, so their agreement shows little, and RPBE has no dispersion, so it binds large fragments too weakly. A star marks what is adsorbed. Each fragment is alone in its cell on a clean face, where a film that grows is crowded and rough. Energies are electronic, with no zero-point energy unless they say so. The slab is Al88Ta24, with its lowest 64 atoms held, in a cell of 1.86 nm² by 25 Å, with a dipole correction. Its k-mesh is 2×2 shifted for structures and 3×3 shifted for energies, which are extrapolated from a Gaussian smearing of 0.2 eV. Each energy had a search for lower electronic states. rev-vdW-DF2's also tested for a magnet, and the other methods have spin only where it found one. Wavenumbers are with the slab held still, so by the reduced mass the stretch of a bond to one of its atoms is too low, by up to about half where that atom is much the lighter. Reactants and products are each at their lowest found, and apart, from runs that aren't among those timed here. For a metal complex that any cycle doses, a whole silane, H2, O2, O3 and N2O, that is only among the forms in which it lands from the gas. Atoms count as bonded within 1.22 times the sum of their covalent radii plus 0.1 Å, and hollows of different stacking aren't told apart.", "search": "The learned potential PET-MAD began 18 scans and 40 guesses with the bonds half made, and refined the lowest, which it also tried at 24 other places. Another learned potential climbed from 32 copies of the lowest tops. DFT tried 4 of the lowest paths, and a lower one may exist. Moves between sites and conformers are taken to be faster than the step. One calculator jumped between all these structures, which is the likely cause of any warning on its trajectory's energy.", "known_errors": ["Against 15 barriers of small molecules on Ru, Rh, Ir and NiAl, derived from measurements (three are those of functionals that match molecular beams, one of them RPBE), the mean absolute error was 0.41 eV (46% of the mean size) in rev-vdW-DF2, 0.50 (55%) in r²SCAN+rVV10, 0.35 (39%) in optB88-vdW and 0.16 (18%) in RPBE. On average rev-vdW-DF2 put the 7 from the gas 0.56 eV (77%) too low, the 5 splittings on the surface 0.29 eV (31%) too low and the 3 recombinations 0.28 eV (22%) too high. In rev-vdW-DF2, 29 differences between them of over 0.2 eV (0.87 on average) were 58% off, and 86% had the right sign. So rev-vdW-DF2 missed our pass mark (0.2 eV and 25%, with differences under 50% off and 85% right in sign). RPBE met it. Trends between faces are barely tested. No measured case had a halogen, a precursor or a large ligand, or was on Mo or a silicide.", "In all 26 whole reactions that were checked against tabulated enthalpies (of metal halides, carbonyls and RuO₄), all four methods put the way from the gaseous precursor to the film too far uphill, by a mean 1.6 to 1.9 eV a molecule (47% to 57% of the mean size). Their spread doesn't show this error, and how it's shared among the steps is unknown.", "A random 162 steps were searched again on PET-MAD alone, about three times as hard and from another seed. In rev-vdW-DF2 its top was over 0.1 eV lower (about 14% of a typical barrier) in 24, and that much higher in 11. Only 10 of the lower ones were converged saddles that lead to the products, and those were at most 0.5 eV lower.", "As a test of the program alone, VASP made r²SCAN+rVV10 single points on the same structures for 1099 steps of smaller fragments without spin. Its barriers differed from our DFT code's by a mean 0.004 eV (0.6% of their mean size), and by at most 0.03."], "outcome": "The top is a saddle that was converged on DFT's forces, with a negative curvature along its mode. DFT relaxations from its two sides gave the structures before and after it. Those could stop at 0.05 eV/Å, so either may be a shelf and no true minimum.", "top_above_the_reactants_eV": {"rev-vdW-DF2": -0.59, "r²SCAN+rVV10": -0.68, "optB88-vdW": -0.52, "RPBE": 0.3, "range": "0.98 eV, 188% of their mean size (0.16 eV without RPBE)"}, "reaction_energy_eV": {"rev-vdW-DF2": -2.46, "r²SCAN+rVV10": -2.59, "optB88-vdW": -2.33, "RPBE": -1.47, "range": "1.12 eV, 51% of their mean size (0.26 eV without RPBE)", "signs": "agree"}, "rates": {"about": "By transition-state theory, at kT/h over the highest in free energy of the top and the two sides, with no tunnelling, diffusion or count of equivalent paths. Where two fragments meet, a constant is per site, and is to be multiplied by both coverages. The adsorbate's atoms vibrate harmonically on a rigid slab, with imaginary modes and those under 50 cm⁻¹ raised to that, which understates the entropy of what is loosely bound.", "°C": [200, 300, 400], "forward": {"rev-vdW-DF2_zero_point_change_to_the_top_eV": 0.08, "rev-vdW-DF2_prefactor_over_the_top_at_300_°C_per_s": "3.4e+09", "log10_rate_constant_per_s": {"rev-vdW-DF2": [13.0, 13.1, 13.1], "r²SCAN+rVV10": [13.0, 13.1, 13.1], "optB88-vdW": [13.0, 13.1, 12.8], "RPBE": [5.7, 6.3, 6.7], "range": [7.3, 6.8, 6.4], "range_without_RPBE": [0.0, 0.0, 0.3]}}, "backward": {"rev-vdW-DF2_zero_point_change_to_the_top_eV": 0.01, "rev-vdW-DF2_prefactor_over_the_top_at_300_°C_per_s": "1.0e+13", "log10_rate_constant_per_s": {"rev-vdW-DF2": [-9.1, -4.4, -1.2], "r²SCAN+rVV10": [-10.5, -5.6, -2.2], "optB88-vdW": [-7.8, -3.4, -0.6], "RPBE": [-5.9, -2.6, -0.3], "range": [4.6, 3.0, 1.9], "range_without_RPBE": [2.7, 2.2, 1.6]}}}, "in_rev-vdW-DF2": {"apart": {"Al(N(CH3)2)2*": "Al to 4 Al and 1 Ta; N to 1 Al (×2)", "Ta(CH3)3Cl2*": "Cl to 1 Al", "Al(N(CH3)2)2Cl*": "Al to 4 Al and 1 Ta; N to 1 Al (×2)", "Ta(CH3)3Cl*": "Ta to 4 Al and 1 Ta; C to 1 Al (×3); Cl to 1 Al"}, "along_the_path": {"before": {"eV_against_the_top_on_the_structures_mesh": -0.21, "parting_Ta20–Cl33_Å": 2.62, "forming_Al1–Cl33_Å": 4.71, "bonded": "Al to 4 Al and 1 Ta; N to 1 Al (×2); Ta to 5 Al; C to 1 Al (×2); H to 1 Al (×2); Cl to 1 Al (×2)"}, "top": {"eV_against_the_top_on_the_structures_mesh": 0.0, "parting_Ta20–Cl33_Å": 3.17, "forming_Al1–Cl33_Å": 3.75, "bonded": "Al to 4 Al and 1 Ta; N to 1 Al (×2); Ta to 5 Al; C to 1 Al (×2); H to 1 Al; Cl to 2 Al; Cl to 1 Al"}, "after": {"eV_against_the_top_on_the_structures_mesh": -0.8, "parting_Ta20–Cl33_Å": 4.51, "forming_Al1–Cl33_Å": 2.29, "bonded": "Al to 3 Al and 1 Ta; N to 1 Al (×2); Ta to 5 Al; C to 1 Al (×2); Cl to 1 Al (×2)"}}, "at_the_top": {"bonds_to_the_slab_Å": {"Al1–Ta(s)": [2.58], "Al1–Al(s)": [2.78, 2.8, 2.91, 2.99], "N6–Al(s)": [2.13], "N15–Al(s)": [2.12], "Ta20–Al(s)": [2.76, 2.85, 2.96, 2.99, 3.17], "C21–Al(s)": [2.4], "C29–Al(s)": [2.16], "H30–Al(s)": [2.01], "Cl33–Al(s)": [2.35, 2.81], "Cl34–Al(s)": [2.33]}, "own_bonds_Å": {"Al1–N6": 1.95, "C2–N6": 1.48, "N6–C7": 1.48, "Al1–N15": 1.95, "C11–N15": 1.48, "N15–C16": 1.48, "Ta20–C21": 2.27, "Ta20–C25": 2.25, "Ta20–C29": 2.4, "Ta20–Cl34": 2.6}, "bader_charge_e": "not given, as its basins were doubtful", "work_function_eV": {"clean": 4.01, "with_it": 3.65}, "d_band_centre_of_the_bonded_atoms_when_clean_eV": 0.47, "moment_of_the_cell_μB": 0.42, "largest_move_of_a_slab_atom_Å": 0.2, "wavenumbers_cm-1": "74i 55 61 75 77 79 94 101 105 114 123 129 153 158 176 184 187 189 196 200 215 226 231 236 243 255 258 277 280 281 284 339 340 370 372 398 400 410 421 451 502 538 571 632 638 679 704 713 880 884 1013 1017 1072 1073 1086 1093 1133 1135 1166 1194 1201 1205 1246 1353 1357 1383 1384 1388 1395 1410 1411 1411 1413 1415 1425 1432 1434 1437 1440 1452 1456 2748 2802 2887 2889 2899 2901 2919 2926 2942 2951 2953 2955 2955 2957 2979 2990 3003 3012 3021 3024 3025", "structure_Å": "Al1 0.00 0.00 1.31; C2 1.02 2.19 3.06; H3 0.95 3.28 3.23; H4 0.95 1.68 4.04; H5 2.00 1.97 2.62; N6 -0.07 1.76 2.15; C7 -1.37 2.09 2.78; H8 -1.44 3.17 2.98; H9 -1.50 1.55 3.74; H10 -2.20 1.81 2.10; C11 -1.38 -1.96 2.95; H12 -1.58 -3.04 3.07; H13 -1.28 -1.51 3.95; H14 -2.25 -1.52 2.45; N15 -0.15 -1.76 2.15; C16 0.99 -2.34 2.90; H17 1.92 -2.24 2.33; H18 1.13 -1.83 3.87; H19 0.81 -3.41 3.09; Ta20 6.72 0.30 1.67; C21 8.88 0.11 2.36; H22 8.62 0.36 3.41; H23 9.76 0.77 2.17; H24 9.23 -0.93 2.33; C25 6.09 0.55 3.81; H26 5.25 1.26 3.90; H27 6.90 0.94 4.45; H28 5.75 -0.41 4.23; C29 6.95 2.62 2.25; H30 7.32 3.58 1.80; H31 7.70 2.46 3.04; H32 5.99 2.89 2.71; Cl33 3.64 -0.25 2.16; Cl34 6.72 -2.18 2.46; Ta(s) -0.05 0.03 -1.27; Al(s) -0.30 -2.52 0.18; Al(s) 0.15 2.56 0.19; Al(s) 2.39 0.89 -0.09; Al(s) -2.50 -0.80 -0.13; Al(s) 6.86 0.01 -1.15; Al(s) 4.49 -0.85 0.06; Al(s) 9.16 0.85 0.10; Al(s) 6.61 -2.48 0.15; Al(s) 7.11 2.54 0.10"}}, "notes": ["Ta(CH3)3Cl2* is taken as it lands from the gas, with no full bond from its Ta to the slab. A form with one may be much lower, and may be the one in which it lands on another face.", "Whatever has over nine atoms other than H is in a wider cell than the rest. Each energy is taken against its own cell's clean slab.", "In rev-vdW-DF2, r²SCAN+rVV10, optB88-vdW the top lies below the reactants or the products, so the barrier is only the rise to the higher of those."], "doubts": ["Some of these results are doubtful; see the notes after them."], "notes_on_the_results": {"doubts": ["The top had the program's warning on its electronic state: unconfirmed state.", "The minimum just before the top, with the reactants side by side, lies 0.80 eV below them apart, so the barrier from there is that much higher."]}, "run_times": ["a search for a fragment's poses with the learned potential PET-MAD (131 atoms): 1,798 s on 16 vCPUs (Intel Xeon).", "a search for a step's saddles with the learned potential PET-MAD (146 atoms): 2,605 s on 16 vCPUs (Intel Xeon).", "rev-vdW-DF2 search for a saddle and its ends in our DFT code, with the learned potential PET-MAD choosing the steps, 2 runs (146 atoms): 4,021 to 4,152 s each on 16 vCPUs (AMD EPYC, Intel Xeon).", "rev-vdW-DF2 relaxation of a slab in our DFT code (112 atoms): 74 s on 16 vCPUs (AMD EPYC).", "rev-vdW-DF2 single point on a slab in our DFT code, with a search for lower electronic states, 2 runs (112 atoms): 47 to 357 s each on 16 vCPUs (AMD EPYC, Intel Xeon).", "r²SCAN+rVV10 single point on a slab in our DFT code, with a search for lower electronic states (112 atoms): 154 s on 16 vCPUs (AMD EPYC).", "optB88-vdW single point on a slab in our DFT code, with a search for lower electronic states (112 atoms): 84 s on 16 vCPUs (AMD EPYC).", "RPBE single point on a slab in our DFT code, with a search for lower electronic states (112 atoms): 47 s on 16 vCPUs (AMD EPYC).", "searches for saddles and their ends with a learned potential, and not DFT (146 atoms): 48 s on one shared H100.", "rev-vdW-DF2 single point on a slab in our DFT code, with a search for lower electronic states (146 atoms): 536 s on 32 vCPUs (Intel Xeon).", "r²SCAN+rVV10 single point on a slab in our DFT code, with a search for lower electronic states (146 atoms): 283 s on 32 vCPUs (AMD EPYC).", "optB88-vdW single point on a slab in our DFT code, with a search for lower electronic states (146 atoms): 410 s on 32 vCPUs (AMD EPYC).", "RPBE single point on a slab in our DFT code, with a search for lower electronic states (146 atoms): 199 s on 32 vCPUs (AMD EPYC).", "rev-vdW-DF2 force constants of an adsorbate by finite differences in our DFT code, 6 runs (146 atoms): 1,238 to 4,237 s each on 16 vCPUs (AMD EPYC, Intel Xeon)."]}